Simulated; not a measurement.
{"formula": "NbMo5", "space_group": "C2/m", "property": "Bader charges", "method": {"name": "r²SCAN, with Bader's analysis of the density", "program": "our DFT code", "known_error": "In our tests on over 100 crystals, our DFT code's and VASP's mean charges of an element differed by 0.01 e in the median, and by about 0.3 e at most, in perchlorates, where our DFT code's match a calculation with all the electrons."}, "notes": ["A Bader charge is not an oxidation state: in a salt it's usually smaller, and in an alloy it also counts how the atoms share the space.", "Our own script averages the atoms' charges, and gives any maximum of the density on a bond between two like atoms of a non-metal or metalloid to those atoms.", "Electrons between the atoms, as in an electride, count as an atom's unless the density has a maximum there."], "structure": {"cell": {"a": 9.522, "b": 4.492, "c": 5.487, "beta": 125.23}, "sites": [["Nb", "2a", 0, 0, 0], ["Mo", "2c", 0, 0, 0.5], ["Mo", "4i", 0.3315, 0, 0.9995], ["Mo", "4i", 0.3351, 0, 0.503]], "relaxed_in": "r²SCAN", "starting_structure": "a calculated one from the Alexandria database"}, "values": {"mean_charges_e": {"Nb": 0.67, "Mo": -0.13}, "mean_basin_volumes_Å3": {"Nb": 14.2, "Mo": 16.3}}, "ground_state": {"method": "r²SCAN", "program": "our DFT code", "energy_above_hull_meV_per_atom": 2, "magnetic_order": "none"}, "run_times": {"this_property": ["Our DFT code, r²SCAN single point with Bader charges (6 atoms, 972 k-points): 34 s on 4 vCPUs (AMD EPYC)."]}}